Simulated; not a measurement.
{"series": "Core levels of the products of the adsorption of the compounds MF6 on bare β-Si₃N₄(0001)", "what_changes": "the central atom M", "about": "These values are gathered from the members' own records, and the series may have further members that aren't given here. A pair of members is compared in the methods that have both. The methods disagree on it if two put it in opposite orders, each by more than any stated margin, and it's otherwise too close to tell if one is within that margin. Signs are counted likewise. A percentage is null where the mean size is within the margin. Agreement between methods doesn't show that they're right.", "quantities": [{"quantity": "shift of the named atom's line from the free molecule's, in eV", "methods_and_checks": ["Plane-wave PAW DFT in VASP 6.6.1, as the difference of total energies with and without a core hole, corrected on a surface for the hole's periodic images. Each functional takes the same structure, which r²SCAN+rVV10 in our DFT code relaxed, mostly from a learned potential's proposal. Each element's binding energies are tied to one measured line, so the functionals' agreement on their size shows little, and it's their changes between members that test them. The runs have a frozen core, and on our test molecules r²SCAN's 2p shifts of Al, Si, P and S were on average 6 to 7% larger than all-electron PySCF's, by up to 0.6 eV, and some metals' were off by as large a share or more. A small shift whose initial- and final-state parts nearly cancel can be off by a larger one. A member with unlike atoms of an element gives the sort that its note names. Unless the quantity names an element, that atom can be of another element from one member to the next, as the one that binds comes first. Outside metals each face has its own zero, its vacuum level, so a change of binding energy between faces includes that of their potentials, and spectra wouldn't show it as it stands. Members can differ in their site and coverage, and their own records have the known errors."], "members": [{"member": "SF6", "note": "2p3/2 of S in F2S, bonded to 2 F, and to 2 N of the surface; counted from free SF6's S bonded to 6 F; its sort is unchecked against measurements", "r²SCAN": -5.17, "HSE06": -5.21, "PBEsol": -5.07}, {"member": "WF6", "note": "4f7/2 of W in F4W, bonded to 4 F, and to N of the surface; counted from free WF6's W bonded to 6 F; its own record has a doubt; its sort is unchecked against measurements. Its energy was slow to settle, probably as electrons drifted into a level that the hole pulls down, so every functional's value may include some or all of that transfer.", "r²SCAN": -4.34, "HSE06": -4.26, "PBEsol": -3.94}], "agreement": {"margin": 0.1, "all methods": {"on_each_member's_sign": {"agree": 2, "disagree": 0}, "on_each_pair's_order": {"agree": 1, "disagree": 0}}, "HSE06 against r²SCAN": {"on_each_member's_sign": {"agree": 2, "disagree": 0}, "on_each_pair's_order": {"agree": 1, "disagree": 0}, "mean_difference": 0.02, "mean_absolute_difference_as_percent_of_the_mean_size": 1.3, "mean_absolute_difference_in_changes_between_members_as_percent_of_their_mean_size": 14.5}, "PBEsol against r²SCAN": {"on_each_member's_sign": {"agree": 2, "disagree": 0}, "on_each_pair's_order": {"agree": 1, "disagree": 0}, "mean_difference": 0.25, "mean_absolute_difference_as_percent_of_the_mean_size": 5.3, "mean_absolute_difference_in_changes_between_members_as_percent_of_their_mean_size": 36.1}}}, {"quantity": "F 1s binding energy from the clean face's vacuum level, in eV", "methods_and_checks": ["Plane-wave PAW DFT in VASP 6.6.1, as the difference of total energies with and without a core hole, corrected on a surface for the hole's periodic images. Each functional takes the same structure, which r²SCAN+rVV10 in our DFT code relaxed, mostly from a learned potential's proposal. Each element's binding energies are tied to one measured line, so the functionals' agreement on their size shows little, and it's their changes between members that test them. The runs have a frozen core, and on our test molecules r²SCAN's 2p shifts of Al, Si, P and S were on average 6 to 7% larger than all-electron PySCF's, by up to 0.6 eV, and some metals' were off by as large a share or more. A small shift whose initial- and final-state parts nearly cancel can be off by a larger one. A member with unlike atoms of an element gives the sort that its note names. Unless the quantity names an element, that atom can be of another element from one member to the next, as the one that binds comes first. Outside metals each face has its own zero, its vacuum level, so a change of binding energy between faces includes that of their potentials, and spectra wouldn't show it as it stands. Members can differ in their site and coverage, and their own records have the known errors."], "members": [{"member": "SF6", "note": "1s of F, bonded to Si of the surface; the mean of 1 at 691.26 and 3 at 691.52 in r²SCAN; its sort is unchecked against measurements", "r²SCAN": 691.45, "HSE06": 691.32, "PBEsol": 691.42}, {"member": "MoF6", "note": "1s of F, bonded to Si of the surface; the mean of 1 at 691.65 and 1 at 692.06 in r²SCAN; its sort is unchecked against measurements", "r²SCAN": 691.86, "HSE06": 691.77, "PBEsol": 691.8}, {"member": "WF6", "note": "1s of F, bonded to Si of the surface; its sort is unchecked against measurements", "r²SCAN": 691.72, "HSE06": 691.62, "PBEsol": 691.7}], "agreement": {"margin": 0.1, "all methods": {"on_each_member's_sign": {"agree": 3, "disagree": 0}, "on_each_pair's_order": {"agree": 2, "disagree": 0, "too_close_to_tell": 1}}, "HSE06 against r²SCAN": {"on_each_member's_sign": {"agree": 3, "disagree": 0}, "on_each_pair's_order": {"agree": 3, "disagree": 0}, "mean_difference": -0.107, "mean_absolute_difference_as_percent_of_the_mean_size": 0.0, "mean_absolute_difference_in_changes_between_members_as_percent_of_their_mean_size": 9.8}, "PBEsol against r²SCAN": {"on_each_member's_sign": {"agree": 3, "disagree": 0}, "on_each_pair's_order": {"agree": 2, "disagree": 0, "too_close_to_tell": 1}, "mean_difference": -0.0367, "mean_absolute_difference_as_percent_of_the_mean_size": 0.0, "mean_absolute_difference_in_changes_between_members_as_percent_of_their_mean_size": 9.8}}}, {"quantity": "shift from the substrate's own line, of a surface atom that the species has changed, in eV", "methods_and_checks": ["Plane-wave PAW DFT in VASP 6.6.1, as the difference of total energies with and without a core hole, corrected on a surface for the hole's periodic images. Each functional takes the same structure, which r²SCAN+rVV10 in our DFT code relaxed, mostly from a learned potential's proposal. Each element's binding energies are tied to one measured line, so the functionals' agreement on their size shows little, and it's their changes between members that test them. The runs have a frozen core, and on our test molecules r²SCAN's 2p shifts of Al, Si, P and S were on average 6 to 7% larger than all-electron PySCF's, by up to 0.6 eV, and some metals' were off by as large a share or more. A small shift whose initial- and final-state parts nearly cancel can be off by a larger one. A member with unlike atoms of an element gives the sort that its note names. Unless the quantity names an element, that atom can be of another element from one member to the next, as the one that binds comes first. Outside metals each face has its own zero, its vacuum level, so a change of binding energy between faces includes that of their potentials, and spectra wouldn't show it as it stands. Members can differ in their site and coverage, and their own records have the known errors."], "members": [{"member": "SF6", "note": "2p3/2 of surface Si bonded to 3 N, and to F of the species; the mean of 3 at 0.55 and 1 at 1.28 in r²SCAN; its sort is unchecked against measurements", "r²SCAN": 0.73, "HSE06": 0.76, "PBEsol": 0.69}, {"member": "MoF6", "note": "2p3/2 of surface Si bonded to 3 N, and to F of the species; its sort is unchecked against measurements", "r²SCAN": 0.5, "HSE06": 0.54, "PBEsol": 0.45}, {"member": "WF6", "note": "2p3/2 of surface Si bonded to 3 N, and to F of the species; its sort is unchecked against measurements", "r²SCAN": 0.59, "HSE06": 0.61, "PBEsol": 0.56}], "agreement": {"margin": 0.1, "all methods": {"on_each_member's_sign": {"agree": 3, "disagree": 0}, "on_each_pair's_order": {"agree": 2, "disagree": 0, "too_close_to_tell": 1}}, "HSE06 against r²SCAN": {"on_each_member's_sign": {"agree": 3, "disagree": 0}, "on_each_pair's_order": {"agree": 2, "disagree": 0, "too_close_to_tell": 1}, "mean_difference": 0.03, "mean_absolute_difference_as_percent_of_the_mean_size": 4.9, "mean_absolute_difference_in_changes_between_members_as_percent_of_their_mean_size": 8.7}, "PBEsol against r²SCAN": {"on_each_member's_sign": {"agree": 3, "disagree": 0}, "on_each_pair's_order": {"agree": 2, "disagree": 0, "too_close_to_tell": 1}, "mean_difference": -0.04, "mean_absolute_difference_as_percent_of_the_mean_size": 6.6, "mean_absolute_difference_in_changes_between_members_as_percent_of_their_mean_size": 8.7}}}]}